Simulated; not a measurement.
{"formula": "Ba(OH)Br", "space_group": "Pnma", "property": "electric field gradients and quadrupole couplings", "method": {"name": "r²SCAN", "program": "dft", "known_error": "In our tests on 74 crystals, 83 quadrupole couplings of various elements lay typically 10% from the measured ones, and within 25% four times in five, though small ones can be far off."}, "notes": ["The gradients are for atoms at rest. Vzz is the tensor's principal value of largest size. A coupling is the size of eQVzz/h, for the isotope's tabulated quadrupole moment Q (Stone, IAEA, INDC(NDS)-0833, 2021).", "Our tests had no ²H. Where water or a CH₃, NH₃ or NH₄ group turns, a measured coupling is an average, and can be far smaller.", "The remaining notes are on the crystal's structure and ground state.", "The gap in r²SCAN is typically 20 to 30% too narrow, by our tests."], "structure": {"cell": {"a": 7.606, "b": 4.391, "c": 10.523}, "sites": [["Ba", "4c", 0.1966, 0.25, 0.0919], ["O", "4c", 0.3612, 0.25, 0.4624], ["H", "4c", 0.2645, 0.25, 0.4032], ["Br", "4c", 0.4654, 0.25, 0.8227]], "relaxed_in": "r²SCAN", "starting_structure": "a calculated one from the Materials Project"}, "values": {"sites": {"Ba": {"Vzz_1e21_V_per_m2": 11.4, "asymmetry": 0.63, "isotope": "137Ba", "quadrupole_coupling_size_MHz": 64.9, "highest_NQR_line_MHz": 34.5}, "O": {"Vzz_1e21_V_per_m2": 13.6, "asymmetry": 0.06, "isotope": "17O", "quadrupole_coupling_size_MHz": 8.41, "highest_NQR_line_MHz": 2.52}, "H": {"Vzz_1e21_V_per_m2": 4.59, "asymmetry": 0.0, "isotope": "2H", "quadrupole_coupling_size_MHz": 0.317, "highest_NQR_line_MHz": 0.238}, "Br": {"Vzz_1e21_V_per_m2": -3.0, "asymmetry": 0.78, "Vzz_axis": "at 48° to the line to its nearest atom, an H", "isotope": "79Br", "quadrupole_coupling_size_MHz": 22.4, "highest_NQR_line_MHz": 12.3}}}, "ground_state": {"method": "r²SCAN", "program": "dft", "energy_above_hull_meV_per_atom": 0, "magnetic_order": "none"}, "notes_on_the_results": {"notes": ["By Löwdin's projections, Br's p orbital along the axis of Vzz holds 1.84 electrons, and the two across it 1.82 each on average. These counts move charge from anions to cations, so they compare only between sites with like neighbours, and to about 0.03 electron. In our tests an imbalance of under 0.2 electron followed the gradient poorly."]}, "run_times": {"this_property": ["r²SCAN single point with electric field gradients (16 atoms, 120 k-points): 10 s on 4 vCPUs (AMD EPYC).", "r²SCAN single point (16 atoms, 120 k-points): 25 s on 4 vCPUs (AMD EPYC).", "Together these used 2.3 vCPU-minutes."]}}